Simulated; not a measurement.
{"formula": "Ga7Te10", "space_group": "R32", "property": "surface energy and band edges", "of": {"face": "(1 0 -1 1)", "terminations": ["Te, with Te at 0.12 Å and Ga at 0.79 Å beneath it as cut", "Ga, with Ga2Te2 at 0.93 Å beneath it as cut"]}, "method": {"name": "r²SCAN+rVV10 on a slab", "program": "dft"}, "notes": ["The cut breaks 5.7 Ga–Te (2.56 to 2.67 Å) bonds per nm², for the two new faces together.", "The slab's two sides differ, so its energy and stress are their means, and any pair of numbers is in the order of the terminations.", "The slab is bare and stoichiometric. A learned potential (PET-OMat) chose its cut and starting positions, from which r²SCAN+rVV10 relaxed it, with its middle held.", "The values leave out spin–orbit coupling.", "The remaining notes are on the crystal's structure and ground state.", "Without spin–orbit coupling, a narrow gap in r²SCAN+rVV10 of a compound of Sb, Te, Hg or Tl can be too wide as well as too narrow."], "caution": "Some of these results are doubtful; see the notes after them.", "values": {"mean_surface_energy_J_per_m2": null, "ionisation_energy_eV": null, "electron_affinity_eV": null}, "structure": {"cell": {"a": 14.389, "c": 17.886}, "sites": [["Ga", "6c", 0, 0, 0.069], ["Ga", "18f", 0.0042, 0.4166, 0.7488], ["Ga", "18f", 0.0787, 0.1929, 0.2691], ["Te", "6c", 0, 0, 0.332], ["Te", "9d", 0.5872, 0, 0], ["Te", "9e", 0.1717, 0, 0.5], ["Te", "18f", 0.0316, 0.4665, 0.3954], ["Te", "18f", 0.0532, 0.8621, 0.1279]], "relaxed_in": "r²SCAN+rVV10", "starting_structure": "a measured one from the Crystallography Open Database", "slab": {"atoms": 68, "thickness_A": 20.4, "surface_cell": {"a": 10.23, "b": 10.23, "gamma": 90.6}}}, "ground_state": {"method": "r²SCAN+rVV10", "program": "dft", "energy_above_hull_meV_per_atom": 0, "magnetic_order": "none"}, "notes_on_the_results": {"notes": ["More than 3.5 Å below the face, neighbouring atoms move 0.6 Å against each other as the slab relaxes, so it may no longer be a piece of this crystal. So its figures are unreliable, and none is given as a value."], "on_the_method": {"known_error": "None applies, since it gives no value."}}, "run_times": {"this_property": ["The learned potential PET-OMat, first guess at the structure, which DFT may not use (34 atoms): 12 s on 4 vCPUs (AMD EPYC).", "The learned potential PET-OMat, screening and relaxations of candidate slabs, 4 runs: from 69 s (at most 128 atoms, 1 face) to 5.1 min (at most 128 atoms, 10 faces) on 16 vCPUs (AMD EPYC), summing to 12 min.", "r²SCAN+rVV10 single point, 27 runs: from 20 s (34 atoms, 16 k-points) to 12 min (102 atoms, 36 k-points, cell with vacuum) on 16 vCPUs (AMD EPYC), summing to 1.8 h.", "r²SCAN+rVV10 single point, 3 runs: from 44 s (34 atoms, 12 k-points) to 3.8 min (68 atoms, 6 k-points, cell with vacuum) on 4 vCPUs, summing to 6.4 min.", "r²SCAN+rVV10 relaxation in a fixed cell, 12 runs (cell with vacuum): from 2.2 min (68 atoms, 4 k-points, 8 steps) to 8.8 min (102 atoms, 6 k-points, 9 steps) on 16 vCPUs, summing to 60 min.", "r²SCAN+rVV10 single point with band energies, 4 runs: from 23 s (34 atoms, 3×3×3 k-mesh, bands at 1 k-point) to 14 min (102 atoms, 24 k-points, bands at 14 k-points, cell with vacuum) on 16 vCPUs (AMD EPYC), summing to 24 min.", "r²SCAN+rVV10 single point with band energies (34 atoms, 2×2×2 k-mesh, bands at 1 k-point): 21 s on 4 vCPUs (AMD EPYC).", "HSE06 single point with band energies (34 atoms, 2×2×2 k-mesh, bands at 2 k-points): 2.7 min on 32 vCPUs (AMD EPYC).", "HSE06 single point, 3 runs (68 atoms, cell with vacuum): from 80 min (2 k-points) to 4.5 h (4 k-points) on 32 vCPUs (Intel Xeon), summing to 8.7 h.", "Together these used 335 vCPU-hours.", "These runs were for 6 cuts of its faces together."]}}